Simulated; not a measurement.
{"formula": "TiFe14Ga", "space_group": "Cmmm", "property": "magnetic ground state among collinear orders", "method": {"name": "r²SCAN", "program": "dft", "known_error": "On metals of V to Ni other than oxides and halides in our tests, it told rightly whether a magnet has a net moment or is an antiferromagnet in 82 of 96, made strong magnets' net moments 14% too large on average, and gave moments to 13 of 22 that have no magnetic order. Its competing phases and elements may have used any of our builds. Put on one zero, their energies agreed within 0.13 meV per atom in nine of ten, but about one magnetic run in fifty ended in another state."}, "notes": ["The moments are spins alone, and a site's is that within a sphere whose radius is about 0.4 of its atom's shortest bond.", "A label such as Fe1 counts that element's sites, in the structure's order.", "Moments that are too large can reverse the polarisation's sign, as they do in iron.", "r²SCAN puts the magnetic metals Cr, Fe and Co too low in energy beside many of their compounds, so one that has been made can seem unstable, most of all where that element is among its competing phases.", "In our tests r²SCAN made most magnetic metals' net moments too large, a few by over half. A weak moment can be several times too large, and even a large one may not be real."], "caution": "Some of these results are doubtful; see the notes after them.", "values": {"magnetic_order": "ferrimagnetic", "kind_of_order_is_decided_in_this_method": true, "net_moment_μB_per_formula_unit": 34.11, "magnetisation_T": 2.07, "site_moments_μB": {"Ti": -1.04, "Fe1": 2.82, "Fe2": 2.74, "Fe3": 2.44, "Fe4": 2.8, "Fe5": 2.75, "Fe6": 2.67, "Ga": -0.11}, "spin_polarisation_at_fermi_level_percent": -28, "list_of_orders": [{"order": "the ground state's order (spins opposed in none of the Fe2–Fe6 pairs at 2.44 Å, none of the Fe1–Fe6 pairs at 2.45 Å, none of the Fe4–Fe5 pairs at 2.49 Å and all of the Fe3–Ti pairs at 2.50 Å)", "energy_meV_per_magnetic_atom": 0}, {"order": "spins opposed in all of the Fe2–Fe6 pairs at 2.44 Å, none of the Fe1–Fe6 pairs at 2.45 Å, none of the Fe4–Fe5 pairs at 2.49 Å and all of the Fe3–Ti pairs at 2.50 Å", "energy_meV_per_magnetic_atom": 102}, {"order": "spins opposed in none of the Fe2–Fe6 pairs at 2.44 Å, all of the Fe1–Fe6 pairs at 2.45 Å, none of the Fe4–Fe5 pairs at 2.49 Å and all of the Fe3–Ti pairs at 2.50 Å", "energy_meV_per_magnetic_atom": 112}]}, "structure": {"cell": {"a": 5.81, "b": 8.154, "c": 8.12}, "sites": [["Ti", "2a", 0, 0, 0], ["Fe", "2c", 0.5, 0, 0.5], ["Fe", "2d", 0, 0, 0.5], ["Fe", "4e", 0.25, 0.25, 0], ["Fe", "4f", 0.25, 0.25, 0.5], ["Fe", "8n", 0, 0.2516, 0.2507], ["Fe", "8o", 0.2491, 0, 0.2576], ["Ga", "2b", 0.5, 0, 0]], "relaxed_in": "r²SCAN", "starting_structure": "a calculated one from the Alexandria database"}, "ground_state": {"method": "r²SCAN", "program": "dft", "energy_above_hull_meV_per_atom": 11}, "notes_on_the_results": {"notes": ["By their coarse meshes of k-points, the list's energies can be several meV off.", "The polarisation is averaged over about 0.1 eV, and is negative since it favours the minority spin.", "This is the lowest state found from 90 collinear starts. The list's distances and energies, per Fe, are from rougher runs with fewer k-points, on the structure relaxed from parallel spins. Some spins of a parallel start turned over by themselves, so there is no relaxed parallel state to compare with. The list leaves out further states, from +156 up."]}}